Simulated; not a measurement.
{"formula": "SrHgGa2Cl8", "space_group": "R-3", "property": "refractive index and optical absorption", "method": {"name": "r²SCAN+rVV10 by independent particles, moved to HSE06's gap, without excitons, local fields, phonons or spin–orbit coupling", "program": "dft", "known_error": "In our tests on 54 crystals with direct gaps over 1.2 eV, it missed the refractive index measured below the gap by 3% on average, while Abbe numbers were about a quarter too high, and absorption near the edge was often only half the measured."}, "notes": ["If p, d or f levels of Hg form a band edge, spin–orbit coupling mixes them, which can brighten a weak or forbidden transition, though not one that parity forbids.", "The onsets share the error of HSE06's gap. In our tests on 31 oxides and halides of Zn, Cd, Ga, In, Ge, Sn or Sb, HSE06's gap was nearly always narrower than the measured one, by 0.55 eV on average.", "Coordinates of k are in the reciprocal axes of the conventional cell.", "The remaining notes are on the crystal's structure and ground state.", "The gap of a halide in r²SCAN+rVV10 is typically 25 to 35% too narrow, by our tests."], "caution": "The crystal's structure or ground state is in some doubt; see the notes after the results.", "values": {"refractive_index_at_long_wavelengths": 1.78, "electronic_permittivity": 3.17, "refractive_index_at_589_nm": 1.82, "refractive_index_at_589_nm_by_polarisation": {"across c": 1.81, "along c": 1.84}, "birefringence_at_long_wavelengths": 0.025, "birefringence_at_589_nm": 0.028, "abbe_number": 30, "onset_of_direct_absorption_at_1_per_μm_eV": 3.67, "onset_above_band_gap_eV": 0.29, "onset_of_direct_absorption_at_10_per_μm_eV": 5.38, "direct_absorption_at_589_nm_per_μm": 0, "efficiency_of_an_ideal_solar_cell_0.5_μm_thick_by_direct_absorption_percent": 0.5}, "structure": {"cell": {"a": 6.529, "c": 27.624}, "sites": [["Sr", "3a", 0, 0, 0], ["Hg", "3b", 0, 0, 0.5], ["Ga", "6c", 0, 0, 0.2422], ["Cl", "6c", 0, 0, 0.1655], ["Cl", "18f", 0.0303, 0.3263, 0.2736]], "relaxed_in": "r²SCAN+rVV10", "starting_structure": "a calculated one from the Alexandria database"}, "ground_state": {"method": "r²SCAN+rVV10", "program": "dft", "energy_above_hull_meV_per_atom": 70, "magnetic_order": "none"}, "notes_on_the_results": {"notes": ["Every transition is moved up by 0.56 eV, which makes the least direct gap 3.64 eV, as in HSE06. The band gap in HSE06 is 3.38 eV, and without phonons nothing is absorbed between the two.", "The transition across r²SCAN+rVV10's least direct gap, at the zone-boundary point k = (0, 0.5, 1), is forbidden or nearly so: its Kane energy 2|p|²/m is under 0.01 eV. The first transition at that point whose mean Kane energy is 1 eV or more lies 2.14 eV higher.", "Up to 11 eV, the mean ε₂, smoothed by 0.1 eV, has peaks of 0.32 at 3.9 eV, 2.8 at 6.7 eV and 5.7 at 8.5 eV.", "The remaining notes are on the crystal's structure and ground state.", "The crystal's relaxation moved far from the starting structure.", "The crystal's strongest bonds, judged by their lengths, formed layers before its relaxation, and now form a three-dimensional network."]}, "run_times": {"this_property": ["HSE06 single point with band energies (12 atoms, 32 k-points, bands at 1 k-point): 16 s on 16 vCPUs (Intel Xeon).", "r²SCAN+rVV10 single point with independent-particle optics (12 atoms, 49 k-points, 122 bands, k·p interpolation between the k-points): 51 s on 4 vCPUs (Intel Xeon).", "r²SCAN+rVV10 single point with independent-particle optics (12 atoms, 49 k-points, 1 k-point for the optics, 31 empty bands): 37 s on 4 vCPUs (Intel Xeon).", "Together these used 10 vCPU-minutes."]}}